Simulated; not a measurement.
{"material": "amorphous Hf₇₆Y₁₈La₆ oxynitride with 24% N", "nominal_atomic_percent": {"Hf": 28.37, "La": 2.24, "N": 15.04, "O": 47.63, "Y": 6.72}, "how_its_cells_were_made": "The learned potential PET-MAD-S 1.6 cooled 6 melts of about 100 atoms (starting temperature 4300 to 4500 K) at 95 to 300 K/ps, with its pressure corrected to DFT's, to 45% of their starting temperature, and then to 300 K in a few ps. VASP, in r²SCAN+rVV10 without spin, then relaxed each glass's atoms and volume at 0 K. Springs kept the hot anions from pairing. So fast a quench leaves more disorder than a real glass has, and the composition may really crystallise or unmix.", "cell": "Number 3 of 6. One cell's values scatter about the glass's.", "atoms_in_the_cell": {"Hf": 28, "La": 3, "N": 15, "O": 47, "Y": 6}, "structure": {"method": "A learned potential's quench, last relaxed in r²SCAN+rVV10 by our DFT code.", "cubic_cell_side_angstrom": 11.008, "positions_angstrom": {"Hf": [[8.73, 7.62, 1.61], [1.84, 4.68, 8.04], [0.1, 9.13, 4.12], [4.11, 6.59, 9.1], [6.67, 1.08, 5.53], [6.96, 0.57, 9.33], [1.83, 2.93, 5.17], [1.47, 10.69, 7.33], [10.91, 3.59, 1.9], [1.15, 6.51, 2.83], [9.35, 9.93, 6.81], [5.4, 6.18, 2.15], [3.35, 8.58, 1.46], [3.41, 10.77, 4.82], [10.01, 4.91, 9.43], [10.16, 4.88, 5.47], [6.88, 5.53, 10.45], [0.87, 8.57, 10.46], [8.61, 8.18, 9.42], [4.21, 1.25, 10.98], [9.94, 2.27, 7.58], [0.9, 1.54, 10.21], [5.51, 9.21, 6.55], [3.69, 9.62, 9.12], [4.67, 3.01, 3.33], [2.98, 4.32, 0.46], [7.53, 4.35, 3.34], [10.02, 1.56, 4.01]], "La": [[6.19, 10.54, 2.01], [7.85, 7.38, 4.97], [7.04, 4.11, 7.47]], "N": [[10.54, 1.9, 0.66], [3.57, 10.12, 6.87], [9.08, 2.96, 2.9], [2.45, 2.35, 0.37], [0.23, 3.13, 8.94], [0.42, 9.65, 6.05], [9.88, 8.4, 10.96], [0.85, 10.52, 11.0], [7.65, 0.66, 0.25], [0.5, 6.11, 8.95], [5.49, 10.61, 4.69], [3.2, 8.12, 10.45], [2.99, 6.36, 7.38], [7.49, 6.44, 2.79], [0.79, 2.34, 3.36]], "O": [[8.08, 4.87, 5.2], [5.63, 2.61, 6.29], [4.93, 5.96, 0.14], [3.63, 10.6, 1.23], [8.73, 0.83, 5.66], [1.41, 5.0, 1.41], [2.21, 9.84, 3.48], [5.34, 7.57, 5.41], [8.41, 6.2, 9.01], [10.01, 8.45, 8.01], [9.41, 4.25, 7.38], [5.29, 2.1, 9.47], [1.39, 7.93, 1.38], [7.38, 7.4, 0.02], [9.78, 4.72, 0.47], [10.68, 2.62, 5.69], [1.08, 4.78, 6.07], [5.21, 10.59, 10.09], [5.81, 5.58, 8.72], [5.27, 8.28, 1.92], [8.22, 9.41, 2.11], [10.02, 6.75, 5.85], [5.57, 4.9, 3.86], [6.56, 2.38, 3.85], [2.79, 3.15, 7.1], [1.52, 7.36, 4.63], [5.15, 1.79, 1.6], [8.23, 10.1, 8.87], [7.51, 8.94, 6.71], [7.81, 3.88, 9.78], [10.71, 0.43, 8.04], [1.66, 9.07, 8.56], [4.26, 4.28, 1.87], [9.24, 9.28, 4.85], [3.36, 1.52, 3.79], [3.18, 4.74, 9.56], [2.74, 0.61, 9.14], [8.07, 1.9, 8.13], [3.37, 6.75, 2.76], [10.85, 5.06, 3.52], [5.06, 8.33, 8.38], [6.86, 4.44, 1.3], [3.18, 4.13, 4.39], [10.63, 10.84, 3.0], [2.14, 1.03, 5.93], [10.37, 7.61, 2.91], [6.08, 0.2, 7.33]], "Y": [[0.81, 7.45, 7.03], [1.66, 0.64, 2.12], [4.17, 1.61, 7.61], [8.25, 2.76, 0.59], [9.65, 10.66, 0.8], [3.59, 6.22, 5.15]]}}, "density": {"method": "The volume that VASP's r²SCAN+rVV10 gave after the learned potential's quench.", "known_error": "It was 4% from the measured density (root mean square) in 45 oxide glasses and dense films.", "g_per_cm3": 8.6}, "thermal_conductivity": {"method": "Calculated by the harmonic theory of Allen and Feldman, in r²SCAN+rVV10 without spin, by our plane-wave PAW DFT code. That relaxed the cell's atoms again at its volume, to 0.003 eV/Å, and found its force constants by perturbation theory, at 500 eV and Γ. They were interpolated to 4×4×4 wavevectors, with the long-ranged forces of the Born charges. A mode's diffusivity sums its couplings to the others by the heat flux, and we gave that sum's delta function a Gaussian's standard deviation of 1.1 meV, which is four spacings of the lower half of the modes. The modes have Bose–Einstein statistics, and the structure is frozen at every temperature. Anharmonicity, the long free paths of sound waves, any electrons' heat and a film's interfaces are left out.", "known_error": "It usually reads low, and it failed its check on films. For about 55 bulk oxide glasses at room temperature, it gave a median 0.8 of the measured value, and 0.65 to 1.1 for eight in ten. About a quarter of those were measured as diffusivities, which we multiplied by our own heat capacities. For 19 oxide and nitride films the median was 0.8 too, but that range was 0.5 to 1.6, and it predicted the changes between one laboratory's films no better than assuming none. In–Zn and In–Ga–Zn oxides read 0.45 to 0.75, and no oxide of Hf or Zr could be checked. Other temperatures are nearly unchecked, and the cold values can be much lower still, as Si₃N₄'s was at 100 K.", "at_300_k_w_per_m_k": 0.791, "along_x_y_and_z_at_300_k_w_per_m_k": [0.808, 0.793, 0.771], "by_temperature_w_per_m_k": {"100 K": 0.416, "150 K": 0.558, "200 K": 0.662, "250 K": 0.737, "300 K": 0.791, "400 K": 0.857, "500 K": 0.893, "600 K": 0.915}}, "dielectric_response": {"method": "Perturbation theory in r²SCAN+rVV10 by our DFT code, on a shifted 2×2×2 mesh, with the ions' part from the harmonic modes at Γ. One soft mode can dominate that part in a cell.", "known_error": "These weren't themselves checked against measurements. In 356 oxide cells both constants were a median 2% above those of a method in VASP, whose static constant erred by about 25% against measured oxides. That one was 1.6 to 1.8 times too high for five of nine films with much La or Zr, and only 0.4 to 0.6 of the four highest measured constants, those of Nb₂O₅, SrTa₂O₆, LaLuO₃ and a bismuth borate.", "electronic_dielectric_constant": 4.95, "static_dielectric_constant": 22.8, "mean_born_charges_e": {"Hf": 4.81, "La": 4.37, "N": -3.18, "O": -2.6, "Y": 3.7}}, "notes_on_the_results": {"remarks": ["2 of the 6 melts showed Bragg peaks at first, and ended amorphous only when cooled again, faster."]}, "run_times": ["r²SCAN+rVV10 relaxation, perturbation theory with a field and Allen–Feldman sums in our DFT code (99 atoms): 907 s on 16 vCPUs (AMD EPYC)."]}